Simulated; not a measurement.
{"step": "AlH(acac)* → Al(acac)* + H*", "abbreviations": {"acac": "acetylacetonate, C5H7O2"}, "face": "NiAl(110)", "about": "Part of a network of reactions for the thermal atomic layer deposition of NiAl on itself. The slab was cut from the crystal at rev-vdW-DF2's lattice (a = 2.881 Å), and is 6.2 Å thick, with its lowest 50% of atoms held and Al and Ni outermost. In rev-vdW-DF2 it had the lowest surface energy of 8 endings of 5 low-index faces that aren't polar, each in its smallest cell, at chemical potentials midway between those of the film's equilibria with its two neighbouring solids. In rev-vdW-DF2's tests of this slab with Cl, CO and an adatom, a finer k-mesh than the energies' moved an energy of adsorption by up to 0.02 eV (1.2%), a wider cell (where the site was the same) by 0.01 eV (1.1%), and more held layers by 0.04 eV (2.9%), where the percentages are of those energies' mean size.", "method": "Plane-wave PAW DFT in our DFT code. rev-vdW-DF2 made the structures and vibrations, from starts that learned potentials proposed, and r²SCAN+rVV10, optB88-vdW and RPBE are single points on those structures. optB88-vdW is close kin to rev-vdW-DF2, so their agreement shows little, and RPBE has no dispersion, so it binds large fragments too weakly. A star marks what is adsorbed. Each fragment is alone in its cell on a clean face, where a film that grows is crowded and rough. Energies are electronic, with no zero-point energy unless they say so. The slab is Al32Ni32, with its lowest 32 atoms held, in a cell of 0.94 nm² by 25 Å, with a dipole correction. Its k-mesh is 2×2 shifted for structures and 3×3 for energies, which are extrapolated from a Gaussian smearing of 0.2 eV. Each energy had a search for lower electronic states. rev-vdW-DF2's also tested for a magnet, and the other methods have spin only where it found one. Wavenumbers are with the slab held still, so by the reduced mass the stretch of a bond to one of its atoms is too low, by up to about half where that atom is much the lighter. Reactants and products are each at their lowest found, and apart, from runs that aren't among those timed here. Atoms count as bonded within 1.22 times the sum of their covalent radii plus 0.1 Å, and hollows of different stacking aren't told apart.", "search": "The learned potential PET-MAD began 18 scans and 40 guesses with the bonds half made, and refined the lowest, which it also tried at 24 other places. Another learned potential climbed from 32 copies of the lowest tops. DFT tried 3 of the lowest paths, and a lower one may exist. Moves between sites and conformers are taken to be faster than the step. One calculator jumped between all these structures, which is the likely cause of any warning on its trajectory's energy.", "known_errors": ["Against 15 barriers of small molecules on Ru, Rh, Ir and NiAl, derived from measurements (three are those of functionals that match molecular beams, one of them RPBE), the mean absolute error was 0.41 eV (46% of the mean size) in rev-vdW-DF2, 0.50 (55%) in r²SCAN+rVV10, 0.35 (39%) in optB88-vdW and 0.16 (18%) in RPBE. On average rev-vdW-DF2 put the 7 from the gas 0.56 eV (77%) too low, the 5 splittings on the surface 0.29 eV (31%) too low and the 3 recombinations 0.28 eV (22%) too high. In rev-vdW-DF2, 29 differences between them of over 0.2 eV (0.87 on average) were 58% off, and 86% had the right sign. So rev-vdW-DF2 missed our pass mark (0.2 eV and 25%, with differences under 50% off and 85% right in sign). RPBE met it. Trends between faces are barely tested. No measured case had a halogen, a precursor or a large ligand, or was on Mo or a silicide.", "In all 26 whole reactions that were checked against tabulated enthalpies (of metal halides, carbonyls and RuO₄), all four methods put the way from the gaseous precursor to the film too far uphill, by a mean 1.6 to 1.9 eV a molecule (47% to 57% of the mean size). Their spread doesn't show this error, and how it's shared among the steps is unknown.", "A random 162 steps were searched again on PET-MAD alone, about three times as hard and from another seed. In rev-vdW-DF2 its top was over 0.1 eV lower (about 14% of a typical barrier) in 24, and that much higher in 11. Only 10 of the lower ones were converged saddles that lead to the products, and those were at most 0.5 eV lower.", "As a test of the program alone, VASP made r²SCAN+rVV10 single points on the same structures for 1099 steps of smaller fragments without spin. Its barriers differed from our DFT code's by a mean 0.004 eV (0.6% of their mean size), and by at most 0.03."], "outcome": "The top is a saddle that was converged on DFT's forces, with a negative curvature along its mode. DFT relaxations from its two sides gave the structures before and after it. Those could stop at 0.05 eV/Å, so either may be a shelf and no true minimum.", "top_above_the_reactants_eV": {"rev-vdW-DF2": 0.13, "r²SCAN+rVV10": 0.12, "optB88-vdW": 0.16, "RPBE": 0.14, "range": "0.04 eV, 29% of their mean size (0.04 eV without RPBE)"}, "reaction_energy_eV": {"rev-vdW-DF2": -0.06, "r²SCAN+rVV10": -0.1, "optB88-vdW": -0.01, "RPBE": -0.07, "range": "0.09 eV, of values near zero (0.09 eV without RPBE)", "signs": "too near zero to tell"}, "rates": {"about": "By transition-state theory, at kT/h over the highest in free energy of the top and the two sides, with no tunnelling, diffusion or count of equivalent paths. Where two fragments meet, a constant is per site, and is to be multiplied by both coverages. The adsorbate's atoms vibrate harmonically on a rigid slab, with imaginary modes and those under 50 cm⁻¹ raised to that, which understates the entropy of what is loosely bound.", "°C": [200, 300, 400], "forward": {"rev-vdW-DF2_zero_point_change_to_the_top_eV": -0.06, "rev-vdW-DF2_prefactor_over_the_top_at_300_°C_per_s": "9.5e+12", "log10_rate_constant_per_s": {"rev-vdW-DF2": [12.2, 12.4, 12.5], "r²SCAN+rVV10": [12.2, 12.4, 12.5], "optB88-vdW": [11.8, 12.1, 12.3], "RPBE": [12.0, 12.2, 12.4], "range": [0.4, 0.3, 0.2], "range_without_RPBE": [0.4, 0.3, 0.2]}}, "backward": {"rev-vdW-DF2_zero_point_change_to_the_top_eV": -0.03, "rev-vdW-DF2_prefactor_over_the_top_at_300_°C_per_s": "7.0e+12", "log10_rate_constant_per_s": {"rev-vdW-DF2": [11.1, 11.5, 11.7], "r²SCAN+rVV10": [10.7, 11.1, 11.4], "optB88-vdW": [11.3, 11.6, 11.9], "RPBE": [10.8, 11.2, 11.5], "range": [0.6, 0.5, 0.5], "range_without_RPBE": [0.6, 0.5, 0.5]}}}, "in_rev-vdW-DF2": {"apart": {"AlH(acac)*": "Al to 2 Al and 2 Ni; H to 1 Ni", "Al(acac)*": "Al to 2 Al and 2 Ni", "H*": "H to 1 Al and 2 Ni"}, "along_the_path": {"before": {"eV_against_the_top_on_the_structures_mesh": -0.07, "parting_Al1–H16_Å": 1.9, "bonded": "Al to 2 Al and 2 Ni; H to 1 Ni"}, "top": {"eV_against_the_top_on_the_structures_mesh": 0.0, "parting_Al1–H16_Å": 2.53, "bonded": "Al to 2 Al and 2 Ni; H to 1 Ni"}, "after": {"eV_against_the_top_on_the_structures_mesh": -0.1, "parting_Al1–H16_Å": 3.08, "bonded": "Al to 2 Al and 2 Ni; H to 2 Ni"}}, "at_the_top": {"bonds_to_the_slab_Å": {"Al1–Ni(s)": [2.33, 2.43], "Al1–Al(s)": [2.85, 2.87], "H16–Ni(s)": [1.56]}, "own_bonds_Å": {"C2–C6": 1.49, "Al1–O7": 1.83, "C6–O7": 1.3, "C6–C8": 1.4, "C8–C10": 1.4, "C10–C11": 1.49, "Al1–O15": 1.83, "C10–O15": 1.3}, "bader_charge_e": 0.56, "bader_charges_e": {"Al1": 1.93, "C2": 0.02, "C6": 0.71, "O7": -1.31, "C8": -0.04, "C10": 0.71, "C11": 0.01, "O15": -1.31}, "work_function_eV": {"clean": 4.89, "with_it": 3.31}, "d_band_centre_of_the_bonded_atoms_when_clean_eV": -1.53, "largest_move_of_a_slab_atom_Å": 0.14, "wavenumbers_cm-1": "263i 27 36 50 81 93 123 144 152 159 177 220 267 367 380 410 438 528 530 606 637 686 788 931 932 999 1007 1010 1012 1167 1283 1336 1347 1354 1405 1413 1419 1427 1481 1518 1568 2908 2932 2990 2996 3052 3053 3114", "structure_Å": "Al1 0.00 0.00 1.84; C2 -0.55 2.92 4.61; H3 -1.56 2.69 4.98; H4 0.06 3.34 5.42; H5 -0.68 3.69 3.82; C6 0.05 1.71 4.00; O7 -0.70 1.10 3.12; C8 1.35 1.28 4.31; H9 1.92 1.86 5.03; C10 1.92 0.10 3.81; C11 3.29 -0.35 4.19; H12 3.94 -0.27 3.30; H13 3.72 0.25 5.01; H14 3.27 -1.41 4.46; O15 1.31 -0.65 2.94; H16 1.76 1.68 1.14; Al(s) -1.72 1.28 -0.05; Al(s) 1.74 -1.19 -0.09; Ni(s) 0.86 1.24 -0.06; Ni(s) -0.80 -1.07 -0.07"}}, "run_times": ["a search for a fragment's poses with the learned potential PET-MAD (80 atoms): 948 s on 16 vCPUs (AMD EPYC).", "a search for a step's saddles with the learned potential PET-MAD (80 atoms): 1,081 s on 16 vCPUs (AMD EPYC).", "rev-vdW-DF2 search for a saddle and its ends in our DFT code, with the learned potential PET-MAD choosing the steps, 2 runs (80 atoms): 328 to 642 s each on 16 vCPUs (AMD EPYC).", "rev-vdW-DF2 relaxation of a slab in our DFT code (64 atoms): 23 s on 16 vCPUs (AMD EPYC).", "rev-vdW-DF2 single point on a slab in our DFT code, with a search for lower electronic states, 3 runs (64 to 80 atoms): 12 to 290 s each on 16 vCPUs (AMD EPYC).", "r²SCAN+rVV10 single point on a slab in our DFT code, with a search for lower electronic states, 2 runs (64 to 80 atoms): 68 to 138 s each on 16 vCPUs (AMD EPYC).", "optB88-vdW single point on a slab in our DFT code, with a search for lower electronic states, 2 runs (64 to 80 atoms): 25 to 38 s each on 16 vCPUs (AMD EPYC).", "RPBE single point on a slab in our DFT code, with a search for lower electronic states, 2 runs (64 to 80 atoms): 17 to 39 s each on 16 vCPUs (AMD EPYC).", "searches for saddles and their ends with a learned potential, and not DFT (80 atoms): 31 s on one shared H100.", "rev-vdW-DF2 force constants of an adsorbate by finite differences in our DFT code, 3 runs (80 atoms): 369 to 518 s each on 16 vCPUs (AMD EPYC)."]}